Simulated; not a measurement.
{"material": "amorphous Zr₅₄La₃₁Hf₁₅ oxide", "nominal_atomic_percent": {"Hf": 5.27, "La": 10.9, "O": 64.85, "Zr": 18.98}, "how_its_cells_were_made": "The learned potential PET-MAD-S 1.6 cooled 6 melts of about 100 atoms (starting temperature 4100 to 4400 K) at 90 to 98 K/ps, with its pressure corrected to DFT's, to 45% of their starting temperature, and then to 300 K in a few ps. VASP, in r²SCAN+rVV10 without spin, then relaxed each glass's atoms and volume at 0 K. Springs kept the hot anions from pairing. So fast a quench leaves more disorder than a real glass has, and the composition may really crystallise or unmix.", "cell": "Number 3 of 6. One cell's values scatter about the glass's.", "atoms_in_the_cell": {"Hf": 6, "La": 10, "O": 65, "Zr": 19}, "structure": {"method": "A learned potential's quench, last relaxed in r²SCAN+rVV10 by our DFT code.", "cubic_cell_side_angstrom": 11.025, "positions_angstrom": {"Hf": [[11.02, 5.66, 2.33], [6.07, 3.5, 10.53], [5.43, 6.6, 10.53], [4.13, 1.21, 0.63], [7.0, 10.25, 4.45], [9.3, 10.8, 10.25]], "La": [[2.84, 3.62, 8.8], [5.43, 2.69, 4.51], [7.47, 1.6, 7.52], [7.14, 5.51, 7.83], [1.62, 8.23, 4.54], [1.56, 3.73, 5.21], [0.5, 1.19, 7.81], [4.44, 8.92, 2.14], [5.7, 6.93, 4.78], [9.01, 8.81, 2.15]], "O": [[7.71, 3.2, 3.34], [4.55, 2.3, 9.9], [0.54, 3.7, 7.33], [2.77, 1.83, 7.25], [10.99, 6.77, 0.45], [6.03, 1.89, 0.91], [8.73, 6.25, 1.58], [1.46, 8.48, 9.59], [8.99, 9.07, 4.53], [4.78, 9.99, 8.26], [0.04, 9.97, 6.23], [7.36, 5.84, 10.19], [6.97, 3.71, 6.14], [3.38, 0.08, 2.22], [2.38, 4.84, 0.16], [1.64, 4.29, 2.78], [9.45, 1.55, 9.03], [8.77, 0.25, 3.34], [10.58, 10.25, 8.86], [1.67, 5.92, 8.82], [2.16, 10.44, 8.05], [1.09, 1.41, 2.03], [9.18, 5.26, 6.54], [5.19, 4.92, 3.36], [3.81, 7.56, 9.59], [10.56, 4.04, 1.08], [7.89, 3.55, 0.79], [3.46, 2.95, 1.43], [3.73, 7.55, 3.88], [7.75, 7.62, 6.48], [7.53, 10.51, 8.94], [2.35, 8.08, 6.85], [5.63, 9.43, 5.72], [4.99, 4.95, 9.25], [0.57, 1.37, 5.02], [3.93, 6.77, 0.96], [2.48, 8.95, 0.71], [9.74, 4.93, 9.4], [5.62, 4.95, 0.9], [0.68, 2.71, 10.07], [8.64, 8.68, 10.65], [4.8, 10.32, 11.01], [10.09, 7.37, 8.67], [6.44, 7.97, 9.11], [7.49, 3.28, 9.19], [0.04, 7.06, 6.28], [10.49, 7.28, 3.48], [2.41, 0.43, 10.68], [9.36, 1.43, 0.56], [7.88, 5.81, 4.15], [10.41, 4.64, 4.16], [10.5, 10.06, 0.7], [0.89, 10.05, 3.21], [3.08, 4.96, 6.63], [2.96, 10.42, 5.1], [8.0, 10.63, 6.24], [7.64, 10.65, 0.83], [6.64, 8.69, 3.29], [6.2, 8.0, 0.76], [5.26, 6.87, 7.01], [9.21, 1.97, 5.84], [1.79, 6.62, 2.17], [6.24, 0.73, 3.39], [5.46, 1.17, 6.32], [3.18, 2.34, 4.36]], "Zr": [[6.59, 9.51, 10.51], [9.51, 3.12, 10.39], [9.2, 6.76, 10.45], [8.77, 3.82, 5.07], [9.9, 0.06, 5.05], [1.32, 3.09, 0.96], [3.8, 0.09, 6.79], [2.14, 0.72, 3.84], [7.79, 1.47, 1.89], [7.31, 4.96, 2.21], [0.47, 8.73, 7.85], [6.68, 9.11, 7.41], [1.28, 10.52, 1.21], [3.38, 6.67, 7.67], [10.88, 5.52, 7.85], [9.3, 7.06, 5.19], [1.98, 6.96, 10.99], [3.13, 9.69, 9.65], [3.5, 5.08, 2.03]]}}, "density": {"method": "The volume that VASP's r²SCAN+rVV10 gave after the learned potential's quench.", "known_error": "It was 4% from the measured density (root mean square) in 45 oxide glasses and dense films.", "g_per_cm3": 6.48}, "thermal_conductivity": {"method": "Calculated by the harmonic theory of Allen and Feldman, in r²SCAN+rVV10 without spin, by our plane-wave PAW DFT code. That relaxed the cell's atoms again at its volume, to 0.003 eV/Å, and found its force constants by perturbation theory, at 500 eV and Γ. They were interpolated to 4×4×4 wavevectors, with the long-ranged forces of the Born charges. A mode's diffusivity sums its couplings to the others by the heat flux, and we gave that sum's delta function a Gaussian's standard deviation of 1 meV, which is four spacings of the lower half of the modes. The modes have Bose–Einstein statistics, and the structure is frozen at every temperature. Anharmonicity, the long free paths of sound waves, any electrons' heat and a film's interfaces are left out.", "known_error": "It usually reads low, and it failed its check on films. For about 55 bulk oxide glasses at room temperature, it gave a median 0.8 of the measured value, and 0.65 to 1.1 for eight in ten. About a quarter of those were measured as diffusivities, which we multiplied by our own heat capacities. For 19 oxide and nitride films the median was 0.8 too, but that range was 0.5 to 1.6, and it predicted the changes between one laboratory's films no better than assuming none. In–Zn and In–Ga–Zn oxides read 0.45 to 0.75, and no oxide of Hf or Zr could be checked. Other temperatures are nearly unchecked, and the cold values can be much lower still, as Si₃N₄'s was at 100 K.", "at_300_k_w_per_m_k": 0.88, "along_x_y_and_z_at_300_k_w_per_m_k": [0.87, 0.876, 0.893], "by_temperature_w_per_m_k": {"100 K": 0.439, "150 K": 0.613, "200 K": 0.737, "250 K": 0.822, "300 K": 0.88, "400 K": 0.95, "500 K": 0.988, "600 K": 1.01}}, "dielectric_response": {"method": "Perturbation theory in r²SCAN+rVV10 by our DFT code, on a shifted 2×2×2 mesh, with the ions' part from the harmonic modes at Γ. One soft mode can dominate that part in a cell.", "known_error": "These weren't themselves checked against measurements. In 356 oxide cells both constants were a median 2% above those of a method in VASP, whose static constant erred by about 25% against measured oxides. That one was 1.6 to 1.8 times too high for five of nine films with much La or Zr, and only 0.4 to 0.6 of the four highest measured constants, those of Nb₂O₅, SrTa₂O₆, LaLuO₃ and a bismuth borate.", "electronic_dielectric_constant": 4.57, "static_dielectric_constant": 24.0, "mean_born_charges_e": {"Hf": 4.86, "La": 4.26, "O": -2.61, "Zr": 5.15}}, "run_times": ["r²SCAN+rVV10 relaxation, perturbation theory with a field and Allen–Feldman sums in our DFT code (100 atoms): 664 s on 16 vCPUs (AMD EPYC)."]}